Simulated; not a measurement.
{"formula": "MoFe4Cu", "space_group": "F-43m", "property": "magnetic ground state among collinear orders", "method": {"name": "r²SCAN", "program": "dft", "known_error": "On metals of V to Ni other than oxides and halides in our tests, it told rightly whether a magnet has a net moment or is an antiferromagnet in 82 of 96, made strong magnets' net moments 14% too large on average, and gave moments to 13 of 22 that have no magnetic order. Its competing phases and elements may have used any of our builds. Put on one zero, their energies agreed within 0.13 meV per atom in nine of ten, but about one magnetic run in fifty ended in another state."}, "notes": ["The moments are spins alone, and a site's is that within a sphere whose radius is about 0.4 of its atom's shortest bond.", "The polarisation is averaged over about 0.1 eV.", "Moments that are too large can reverse the polarisation's sign, as they do in iron.", "r²SCAN puts the magnetic metals Cr, Fe and Co too low in energy beside many of their compounds, so one that has been made can seem unstable, most of all where that element is among its competing phases.", "In our tests r²SCAN made most magnetic metals' net moments too large, a few by over half. A weak moment can be several times too large, and even a large one may not be real."], "caution": "Some of these results are doubtful; see the notes after them.", "structure": {"cell": {"a": 6.648}, "sites": [["Mo", "4a", 0, 0, 0], ["Fe", "16e", 0.6245, 0.6245, 0.6245], ["Cu", "4c", 0.25, 0.25, 0.25]], "relaxed_in": "r²SCAN", "starting_structure": "a calculated one from the Alexandria database"}, "values": {"magnetic_order": "ferrimagnetic", "kind_of_order_is_decided_in_this_method": true, "net_moment_μB_per_formula_unit": 7.19, "magnetisation_T": 1.14, "site_moments_μB": {"Mo": -1.3, "Fe": 2.27}, "spin_polarisation_at_fermi_level_percent": 47, "list_of_orders": [{"order": "the ground state's order (spins opposed in none of the Fe–Fe pairs at 2.34 Å, none at 2.36 Å, all of the Fe–Mo pairs at 2.76 Å and none of the Fe–Fe pairs at 4.07 Å)", "energy_meV_per_magnetic_atom": 0}, {"order": "spins opposed in half of the Fe–Fe pairs at 2.34 Å, none at 2.36 Å, 3/4 of the Fe–Mo pairs at 2.76 Å and half of the Fe–Fe pairs at 4.07 Å (0.6 μB on Mo)", "energy_meV_per_magnetic_atom": 101}, {"order": "spins opposed in 2/3 of the Fe–Fe pairs at 2.34 Å, none at 2.36 Å and 2/3 at 4.07 Å (no moment on Mo)", "energy_meV_per_magnetic_atom": 138}]}, "ground_state": {"method": "r²SCAN", "program": "dft", "energy_above_hull_meV_per_atom": 219}, "notes_on_the_results": {"notes": ["By their coarse meshes of k-points, the list's energies can be several meV off.", "Spins are parallel out to 2.36 Å, and opposed in all of the Fe–Mo pairs at 2.76 Å.", "This is the lowest state found from 16 collinear starts. The list's distances and energies, per Mo or Fe atom, are from rougher runs with fewer k-points, on the structure relaxed from parallel spins. Some spins of a parallel start turned over by themselves, so there is no relaxed parallel state to compare with. The list leaves out further states, from +179 up."]}}